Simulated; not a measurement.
{"material": "CoGa on AlAs(001)", "family": "semiconductors under one contact", "design": {"semiconductor": "AlAs", "face": "(001)", "contact": "CoGa"}, "name": "CoGa on AlAs(001)", "semiconductor": "AlAs", "semiconductor_face": "(001)", "contact": "CoGa", "contact_structure": "CsCl type", "contact_space_group": "Pm-3m", "spin": "collinear, started from parallel moments", "terminating_element": null, "segregated_element": null, "method": "Periodic cells of alternating semiconductor and contact, each with two interfaces and its own orientation of the contact, which takes the strain. The learned potential PET-MAD chose each cell's endings and arrangement. Our DFT code then relaxed all but the semiconductor's middle in r²SCAN (PAW, 480 eV). A barrier joins r²SCAN's Fermi level to the bulk's HSE06 band edges through the electrostatic potential in that middle, with spin–orbit coupling in the valence edge. It and the interface energy are means of the cell's two interfaces. The interface energy is against the bulk semiconductor and the strained contact, whose strain energy is r²SCAN's, at the chemical potentials given, which are in the middle of any range that is left free, and against the pure element for any added atoms. What any stress in that crystal adds to their difference is taken out. The comparison with measurements doesn't test that strain energy. The interface energy with no reservoir has each cell at the potentials that favour it least, of those that the two crystals allow. A relaxation has settled once its forces are under 0.12 eV/Å and the next step promises under 0.03 eV, or once they are under 0.35 eV/Å and two steps have gained under 0.03 eV.", "check_against_measurements": {"summary": "The calculated electron barriers were compared with 84 published values, for cleanly laid metals and a few silicides on 16 semiconductors, and their difference between two semiconductors under one contact was 0.42 eV off (root mean square), or 0.38 eV without two partly finished cases. Diamond, SiC, GaN and ZnO were then set aside, as their barriers had been 0.6 to 1.2 eV off in separate checks of changing the contact, and on the other eleven it was 0.30 eV off, against 0.58 eV for predicting none, with barriers that were 0.16 eV too low on average, and nearly 0.4 eV on ZnS, ZnTe and CdTe. The difference between two contacts on one III–V crystal was worse than predicting none, and so was that between two nitrides or other such compounds on Si or Ge. On Ge, counting a later comparison, six of the seven contacts that were calculated under 0.35 eV measure 0.49 to 0.60. The ordered alloys, InAs, GaSb, AlSb, AlP, BP, BAs, BeTe, CdSe, the polar faces of CdS, compound contacts on any of these but Si and Ge, hole barriers, interface energies and the effect of changing the face are unchecked.", "properties": {"electron barrier": {"bar": "missed, with an error in a change of 0.42 eV, against a bar of 0.40 and 1.50 for predicting no change, once two partly finished cases are counted", "least_change_taken_as_resolved": "0.45 eV"}}, "failed": {"a barrier's change between two contacts on one III–V crystal": "an error in a change of 0.22 eV, against a bar of 0.40 and 0.17 for predicting no change", "a barrier's change between two nitrides or other such compounds on Si or Ge": "an error in a change of 0.36 eV, against a bar of 0.40 and 0.26 for predicting no change"}}, "notes": ["arsenic's chemical potential is against its layers as r²SCAN relaxed them, which lie much further apart than in grey arsenic", "every interface is clean and at 0 K; the search lets the outer 3 to 4 Å of each crystal mix, which for a reactive metal can take up most or all of the contact, as that may be only 11 Å thick", "the search is short and can miss the lowest arrangement, and the barriers have no image lowering or band bending", "the k-mesh is shifted to leave out the zone's centre, so states at a band's very edge aren't sampled; a negative barrier means that the Fermi level lies in the band, and its size is rough", "VASP supplied the band edges' small steps from the k-mesh to the true extrema, and the spin–orbit shift"], "caution": "Some of these results are doubtful; see the notes after them.", "electron_barrier_eV": 1.04, "hole_barrier_eV": 0.95, "hse06_band_gap_eV": 1.99, "interface_energy_J_per_m2": 1.08, "interface_energy_with_no_reservoir_J_per_m2": null, "values_are": "means over the cells", "cells_without_a_result": 1, "barrier_standard_error_eV": 0.1, "barrier_standard_error_is": "from the 0.14 eV by which such a contact's cells usually scatter", "chemical_potentials_against_the_elements_eV": {"Al": -0.63, "As": -0.63, "Co": -0.18, "Ga": -0.18}, "cells": [{"contact_face": "(100)", "contact_strains_percent": [-0.5, -0.5], "area_angstrom2": 80.6, "formula": "Al41As41Co40Ga44", "electron_barrier_eV": 1.12, "hole_barrier_eV": 0.87, "interface_energy_J_per_m2": 0.97, "k_mesh": [4, 4, 1], "largest_force_eV_per_angstrom": 0.119, "relaxation_settled": true, "thickest_mixed_layer_angstrom": 0.1, "contact_atoms": 84, "contact_atoms_over_3.6_angstrom_from_the_semiconductors": 54, "structure_from_the_learned_potential": {"lattice_angstrom": [[4.014, 8.028, 0.0], [-8.028, 4.014, 0.0], [-0.366, 1.068, 35.887]], "species": ["Ga", "Ga", "Ga", "Ga", "Ga", "Ga", "Ga", "Ga", "Ga", "Ga", "Co", "Co", "Co", "Co", "Co", "Co", "Co", "Co", "Co", "Co", "Ga", "Ga", "Al", "Al", "Ga", "Ga", "Al", "Al", "Al", "Al", "As", "As", "As", "As", "As", "Al", "Al", "Al", "Al", "Al", "As", "As", "As", "As", "As", "Al", "Al", "Al", "Al", "Al", "As", "As", "As", "As", "As", "Al", "Al", "Al", "Al", "Al", "As", "As", "As", "As", "As", "Al", "Al", "Al", "Al", "Al", "As", "As", "As", "As", "As", "Al", "Al", "Al", "Al", "Al", "As", "As", "As", "As", "As", "Al", "Al", "Al", "Al", "Al", "As", "As", "As", "As", "As", "Al", "Al", "Al", "Al", "Al", "As", "As", "As", "As", "As", "As", "Ga", "Ga", "Ga", "Ga", "Ga", "Ga", "Ga", "Ga", "Ga", "Ga", "Co", "Co", "Co", "Co", "Co", "Co", "Co", "Co", "Co", "Co", "Ga", "Ga", "Ga", "Ga", "Ga", "Ga", "Ga", "Ga", "Ga", "Ga", "Co", "Co", "Co", "Co", "Co", "Co", "Co", "Co", "Co", "Co", "Ga", "Ga", "Ga", "Ga", "Ga", "Ga", "Ga", "Ga", "Ga", "Ga", "Co", "Co", "Co", "Co", "Co", "Co", "Co", "Co", "Co", "Co"], "cartesian_positions_angstrom": [[-3.806, 9.416, -13.62], [-4.205, 6.603, -13.621], [-4.59, 3.789, -13.566], [-7.434, 4.201, -13.563], [-0.968, 8.984, -13.555], [0.989, 3.021, -13.554], [-1.376, 6.185, -13.516], [1.399, 5.821, -13.513], [-1.785, 3.394, -13.492], [1.804, 8.61, -13.488], [-2.189, 10.614, -12.215], [-2.605, 7.787, -12.203], [-5.82, 5.406, -12.207], [-5.402, 8.23, -12.197], [-3.011, 4.992, -12.104], [3.031, 7.012, -12.091], [-0.178, 4.631, -12.016], [0.199, 7.369, -12.011], [-3.429, 2.19, -12.014], [-0.57, 1.789, -12.016], [-3.771, 9.422, -10.857], [-4.228, 6.598, -10.86], [-4.686, 3.801, -10.69], [-7.333, 4.198, -10.678], [-1.057, 9.018, -10.669], [1.072, 2.988, -10.662], [1.825, 8.631, -10.654], [-1.808, 3.38, -10.655], [-1.483, 6.162, -10.44], [1.502, 5.847, -10.433], [-1.872, 7.944, -8.59], [1.868, 4.072, -8.583], [-6.019, 3.828, -8.534], [-1.968, 4.238, -8.442], [1.965, 7.796, -8.436], [-4.015, 8.03, -7.246], [-4.023, 4.083, -7.128], [-8.03, 3.956, -7.126], [0.016, 8.038, -7.032], [-0.025, 4.011, -7.031], [0.0, 10.086, -5.679], [-4.02, 6.078, -5.705], [-4.01, 9.984, -5.701], [0.005, 1.962, -5.683], [-0.001, 6.024, -5.625], [2.007, 6.021, -4.257], [-2.007, 2.007, -4.257], [-2.007, 6.021, -4.257], [-2.007, 10.034, -4.257], [-6.021, 6.021, -4.257], [2.007, 8.028, -2.838], [-2.007, 4.014, -2.838], [-2.007, 8.028, -2.838], [-6.021, 4.014, -2.838], [2.007, 4.014, -2.838], [-4.014, 8.028, -1.419], [4.014, 8.028, -1.419], [0.0, 4.014, -1.419], [0.0, 8.028, -1.419], [-4.014, 4.014, -1.419], [-4.014, 10.034, 0.0], [0.0, 2.007, 0.0], [0.0, 6.021, 0.0], [-4.014, 2.007, 0.0], [-4.014, 6.021, 0.0], [-2.007, 6.021, 1.419], [-2.007, 10.034, 1.419], [-6.021, 6.021, 1.419], [2.007, 6.021, 1.419], [-2.007, 2.007, 1.419], [-2.007, 8.028, 2.838], [-6.021, 4.014, 2.838], [2.007, 4.014, 2.838], [2.007, 8.028, 2.838], [-2.007, 4.014, 2.838], [0.0, 4.014, 4.257], [0.0, 8.028, 4.257], [-4.014, 4.014, 4.257], [-4.014, 8.028, 4.257], [0.0, 0.0, 4.257], [-0.026, 6.025, 5.692], [-4.02, 2.01, 5.676], [-3.992, 6.017, 5.698], [-4.007, 10.023, 5.684], [0.01, 2.011, 5.666], [-1.999, 2.095, 7.066], [1.998, 6.042, 7.075], [-6.014, 5.983, 7.083], [-2.003, 9.962, 7.108], [-2.008, 6.015, 7.168], [1.996, 8.12, 8.423], [1.94, 4.002, 8.459], [-6.015, 3.939, 8.49], [-1.99, 4.025, 8.634], [-1.998, 7.996, 8.656], [-0.027, 0.104, 9.846], [-4.14, 8.025, 9.921], [-4.07, 3.945, 9.99], [0.115, 8.05, 9.997], [0.049, 4.035, 10.102], [-4.524, 10.128, 11.199], [0.528, 1.961, 11.295], [0.994, 6.102, 11.317], [-4.396, 5.992, 11.415], [0.018, 9.994, 11.503], [-1.946, 5.82, 11.721], [0.22, 1.313, 13.608], [-1.341, 10.074, 13.613], [-4.171, 10.444, 13.619], [-2.598, 1.688, 13.615], [0.989, 6.823, 13.717], [-1.773, 7.226, 13.744], [-2.137, 4.48, 13.758], [-4.932, 4.927, 13.761], [-4.577, 7.611, 13.841], [0.658, 4.063, 13.901], [-6.585, 3.669, 14.992], [2.644, 8.08, 14.996], [-2.95, 8.88, 15.077], [-0.166, 8.461, 15.13], [-0.986, 2.85, 15.149], [-3.761, 3.277, 15.15], [2.273, 5.278, 15.185], [-6.188, 6.447, 15.23], [-0.538, 5.667, 15.29], [-3.373, 6.06, 15.314], [-4.152, 10.507, 16.557], [-1.363, 10.091, 16.561], [0.224, 1.221, 16.571], [-2.573, 1.639, 16.574], [1.073, 6.895, 16.612], [-1.756, 7.29, 16.635], [-4.992, 4.835, 16.633], [-4.566, 7.688, 16.646], [-2.162, 4.446, 16.651], [0.647, 4.048, 16.661], [2.658, 8.08, 18.029], [2.263, 5.28, 18.045], [-6.189, 6.453, 18.061], [-6.585, 3.65, 18.027], [-0.15, 8.485, 18.043], [-0.552, 5.666, 18.083], [-0.97, 2.835, 18.054], [-2.955, 8.896, 18.031], [-3.365, 6.065, 18.091], [-3.773, 3.244, 18.057], [0.237, 1.247, 19.472], [-4.169, 10.49, 19.457], [-4.572, 7.675, 19.464], [-4.969, 4.855, 19.478], [-2.566, 1.651, 19.48], [1.048, 6.88, 19.472], [0.638, 4.057, 19.477], [-1.35, 10.082, 19.468], [-1.754, 7.275, 19.477], [-2.161, 4.452, 19.489], [2.64, 8.085, 20.896], [2.241, 5.278, 20.859], [-6.187, 6.468, 20.874], [-6.571, 3.655, 20.869], [-0.148, 8.47, 20.903], [-0.56, 5.672, 20.905], [-0.973, 2.859, 20.926], [-2.95, 8.869, 20.858], [-3.352, 6.057, 20.898], [-3.755, 3.247, 20.926]]}, "structure_relaxed_in_r2scan": {"lattice_angstrom": [[4.014, 8.028, 0.0], [-8.028, 4.014, 0.0], [-0.366, 1.069, 35.881]], "species": ["Ga", "Ga", "Ga", "Ga", "Ga", "Ga", "Ga", "Ga", "Ga", "Ga", "Co", "Co", "Co", "Co", "Co", "Co", "Co", "Co", "Co", "Co", "Ga", "Ga", "Al", "Al", "Ga", "Ga", "Al", "Al", "Al", "Al", "As", "As", "As", "As", "As", "Al", "Al", "Al", "Al", "Al", "As", "As", "As", "As", "As", "Al", "Al", "Al", "Al", "Al", "As", "As", "As", "As", "As", "Al", "Al", "Al", "Al", "Al", "As", "As", "As", "As", "As", "Al", "Al", "Al", "Al", "Al", "As", "As", "As", "As", "As", "Al", "Al", "Al", "Al", "Al", "As", "As", "As", "As", "As", "Al", "Al", "Al", "Al", "Al", "As", "As", "As", "As", "As", "Al", "Al", "Al", "Al", "Al", "As", "As", "As", "As", "As", "As", "Ga", "Ga", "Ga", "Ga", "Ga", "Ga", "Ga", "Ga", "Ga", "Ga", "Co", "Co", "Co", "Co", "Co", "Co", "Co", "Co", "Co", "Co", "Ga", "Ga", "Ga", "Ga", "Ga", "Ga", "Ga", "Ga", "Ga", "Ga", "Co", "Co", "Co", "Co", "Co", "Co", "Co", "Co", "Co", "Co", "Ga", "Ga", "Ga", "Ga", "Ga", "Ga", "Ga", "Ga", "Ga", "Ga", "Co", "Co", "Co", "Co", "Co", "Co", "Co", "Co", "Co", "Co"], "cartesian_positions_angstrom": [[-3.808, 9.415, -13.605], [-4.202, 6.606, -13.611], [-4.585, 3.795, -13.548], [-7.434, 4.2, -13.544], [-0.971, 8.981, -13.536], [0.989, 3.02, -13.54], [-1.377, 6.185, -13.491], [1.396, 5.827, -13.487], [-1.78, 3.394, -13.472], [1.801, 8.61, -13.464], [-2.19, 10.61, -12.206], [-2.608, 7.783, -12.179], [-5.813, 5.409, -12.196], [-5.412, 8.239, -12.182], [-3.003, 4.991, -12.072], [3.029, 7.019, -12.053], [-0.172, 4.64, -11.974], [0.186, 7.36, -11.978], [-3.436, 2.186, -11.999], [-0.559, 1.796, -12.006], [-3.768, 9.422, -10.855], [-4.235, 6.6, -10.857], [-4.682, 3.799, -10.703], [-7.338, 4.203, -10.696], [-1.057, 9.031, -10.648], [1.074, 2.977, -10.648], [1.818, 8.64, -10.646], [-1.803, 3.367, -10.647], [-1.49, 6.142, -10.393], [1.505, 5.867, -10.392], [-1.892, 7.943, -8.588], [1.902, 4.065, -8.585], [-6.026, 3.91, -8.554], [-1.963, 4.236, -8.444], [1.958, 7.779, -8.438], [-4.009, 8.027, -7.223], [-4.015, 4.072, -7.126], [-8.036, 3.954, -7.122], [0.004, 8.026, -7.032], [-0.005, 4.012, -7.037], [-0.001, 10.08, -5.687], [-4.019, 6.066, -5.707], [-4.009, 9.987, -5.704], [0.002, 1.96, -5.689], [-0.0, 6.018, -5.622], [2.007, 6.021, -4.257], [-2.007, 2.007, -4.257], [-2.007, 6.021, -4.257], [-2.007, 10.034, -4.257], [-6.021, 6.021, -4.257], [2.007, 8.028, -2.838], [-2.007, 4.014, -2.838], [-2.007, 8.028, -2.838], [-6.021, 4.014, -2.838], [2.007, 4.014, -2.838], [-4.014, 8.028, -1.419], [4.014, 8.028, -1.419], [0.0, 4.014, -1.419], [0.0, 8.028, -1.419], [-4.014, 4.014, -1.419], [-4.014, 10.034, 0.0], [0.0, 2.007, 0.0], [0.0, 6.021, 0.0], [-4.014, 2.007, 0.0], [-4.014, 6.021, 0.0], [-2.007, 6.021, 1.419], [-2.007, 10.034, 1.419], [-6.021, 6.021, 1.419], [2.007, 6.021, 1.419], [-2.007, 2.007, 1.419], [-2.007, 8.028, 2.838], [-6.021, 4.014, 2.838], [2.007, 4.014, 2.838], [2.007, 8.028, 2.838], [-2.007, 4.014, 2.838], [0.0, 4.014, 4.257], [0.0, 8.028, 4.257], [-4.014, 4.014, 4.257], [-4.014, 8.028, 4.257], [0.0, 0.0, 4.257], [-0.029, 6.025, 5.689], [-4.021, 2.009, 5.672], [-3.992, 6.018, 5.695], [-4.01, 10.023, 5.68], [0.01, 2.011, 5.664], [-1.999, 2.086, 7.066], [1.996, 6.036, 7.077], [-6.015, 5.984, 7.087], [-2.006, 9.957, 7.106], [-2.01, 6.011, 7.168], [1.993, 8.112, 8.418], [1.931, 4.002, 8.464], [-6.013, 3.934, 8.477], [-1.982, 4.019, 8.625], [-2.003, 7.992, 8.652], [-0.022, 0.087, 9.829], [-4.144, 8.01, 9.923], [-4.06, 3.937, 9.974], [0.105, 8.04, 9.994], [0.04, 4.055, 10.114], [-4.51, 10.118, 11.192], [0.514, 1.957, 11.28], [1.011, 6.099, 11.309], [-4.45, 5.965, 11.379], [0.032, 9.992, 11.505], [-1.951, 5.824, 11.717], [0.219, 1.334, 13.613], [-1.341, 10.08, 13.622], [-4.166, 10.444, 13.625], [-2.586, 1.686, 13.622], [1.0, 6.812, 13.725], [-1.765, 7.222, 13.755], [-2.136, 4.497, 13.768], [-4.932, 4.952, 13.759], [-4.573, 7.62, 13.898], [0.651, 4.078, 13.944], [-6.58, 3.683, 14.98], [2.652, 8.085, 15.001], [-2.934, 8.883, 15.081], [-0.149, 8.464, 15.105], [-0.999, 2.857, 15.139], [-3.772, 3.286, 15.128], [2.284, 5.284, 15.187], [-6.196, 6.451, 15.24], [-0.543, 5.672, 15.302], [-3.365, 6.062, 15.315], [-4.142, 10.514, 16.534], [-1.357, 10.097, 16.534], [0.22, 1.222, 16.548], [-2.576, 1.639, 16.548], [1.078, 6.903, 16.588], [-1.753, 7.306, 16.612], [-4.992, 4.835, 16.61], [-4.564, 7.69, 16.64], [-2.165, 4.443, 16.629], [0.648, 4.053, 16.653], [2.662, 8.082, 18.02], [2.263, 5.289, 18.037], [-6.187, 6.452, 18.048], [-6.586, 3.656, 18.024], [-0.148, 8.491, 18.034], [-0.556, 5.674, 18.063], [-0.97, 2.834, 18.04], [-2.952, 8.903, 18.023], [-3.363, 6.066, 18.076], [-3.771, 3.245, 18.036], [0.236, 1.248, 19.471], [-4.168, 10.492, 19.459], [-4.57, 7.679, 19.462], [-4.965, 4.855, 19.474], [-2.567, 1.654, 19.476], [1.047, 6.884, 19.466], [0.636, 4.061, 19.472], [-1.348, 10.086, 19.466], [-1.753, 7.278, 19.47], [-2.158, 4.452, 19.483], [2.634, 8.089, 20.91], [2.234, 5.282, 20.876], [-6.187, 6.469, 20.877], [-6.57, 3.66, 20.886], [-0.146, 8.471, 20.919], [-0.558, 5.678, 20.911], [-0.976, 2.859, 20.938], [-2.944, 8.872, 20.874], [-3.345, 6.057, 20.91], [-3.755, 3.249, 20.934]]}}, {"contact_face": "(100)", "contact_strains_percent": [-0.5, -0.5], "area_angstrom2": 64.4, "formula": "Al32As36Co33Ga32", "electron_barrier_eV": 0.97, "hole_barrier_eV": 1.02, "interface_energy_J_per_m2": 1.2, "k_mesh": [4, 4, 1], "largest_force_eV_per_angstrom": 0.15, "relaxation_settled": true, "thickest_mixed_layer_angstrom": 0.0, "contact_atoms": 65, "contact_atoms_over_3.6_angstrom_from_the_semiconductors": 48, "structure_from_the_learned_potential": {"lattice_angstrom": [[8.028, 0.0, 0.0], [0.0, 8.028, 0.0], [2.085, 2.016, 36.422]], "species": ["Co", "Co", "Co", "Co", "Co", "Co", "Co", "Co", "Ga", "Ga", "Ga", "Ga", "Ga", "Ga", "Ga", "Ga", "Co", "Co", "Co", "Co", "As", "As", "As", "As", "Al", "Al", "Al", "Al", "As", "As", "As", "As", "Al", "Al", "Al", "Al", "As", "As", "As", "As", "Al", "Al", "Al", "Al", "As", "As", "As", "As", "Al", "Al", "Al", "Al", "As", "As", "As", "As", "Al", "Al", "Al", "Al", "As", "As", "As", "As", "Al", "Al", "Al", "Al", "As", "As", "As", "As", "Al", "Al", "Al", "Al", "As", "As", "As", "As", "Al", "Al", "Al", "Al", "As", "As", "As", "As", "Co", "Co", "Co", "Co", "Co", "Ga", "Ga", "Ga", "Ga", "Ga", "Ga", "Ga", "Ga", "Co", "Co", "Co", "Co", "Co", "Co", "Co", "Co", "Ga", "Ga", "Ga", "Ga", "Ga", "Ga", "Ga", "Ga", "Co", "Co", "Co", "Co", "Co", "Co", "Co", "Co", "Ga", "Ga", "Ga", "Ga", "Ga", "Ga", "Ga", "Ga"], "cartesian_positions_angstrom": [[4.013, 8.017, -15.366], [8.026, 4.02, -15.366], [2.005, 2.004, -15.354], [6.019, 2.002, -15.36], [8.026, 7.96, -15.341], [4.013, 4.077, -15.334], [6.02, 6.018, -15.315], [2.006, 6.017, -15.31], [4.012, 2.126, -13.978], [8.026, 1.883, -13.98], [5.983, 4.044, -13.828], [1.966, 7.992, -13.828], [2.043, 4.048, -13.823], [8.023, 6.056, -13.824], [6.056, 7.991, -13.826], [4.013, 5.983, -13.826], [8.027, 3.886, -12.696], [4.01, 0.121, -12.697], [6.02, 2.004, -12.5], [2.006, 2.006, -12.498], [4.012, 6.234, -11.356], [8.025, 5.805, -11.359], [4.013, 1.851, -11.29], [8.024, 2.155, -11.29], [6.018, 6.018, -10.018], [2.004, 6.021, -10.018], [2.005, 2.01, -9.862], [6.018, 2.006, -9.86], [1.996, 8.0, -8.529], [6.032, 7.996, -8.528], [2.016, 4.045, -8.527], [6.008, 4.042, -8.527], [4.014, -0.005, -7.111], [8.026, 4.02, -7.11], [4.012, 4.01, -7.092], [8.028, 0.005, -7.092], [4.014, 6.021, -5.686], [4.014, 1.998, -5.686], [8.028, 6.02, -5.686], [8.028, 2.015, -5.686], [6.021, 2.007, -4.257], [6.021, 6.021, -4.257], [2.007, 2.007, -4.257], [2.007, 6.021, -4.257], [6.021, 4.014, -2.838], [6.021, 0.0, -2.838], [2.007, 4.014, -2.838], [2.007, 0.0, -2.838], [0.0, 0.0, -1.419], [0.0, 4.014, -1.419], [4.014, 0.0, -1.419], [4.014, 4.014, -1.419], [0.0, 2.007, 0.0], [0.0, 6.021, 0.0], [4.014, 2.007, 0.0], [4.014, 6.021, 0.0], [2.007, 6.021, 1.419], [2.007, 2.007, 1.419], [6.021, 6.021, 1.419], [6.021, 2.007, 1.419], [2.007, 0.0, 2.838], [2.007, 4.014, 2.838], [6.021, 0.0, 2.838], [6.021, 4.014, 2.838], [4.014, 4.014, 4.257], [4.014, 0.0, 4.257], [8.028, 4.014, 4.257], [8.028, 0.0, 4.257], [4.015, 6.02, 5.682], [4.012, 2.006, 5.69], [8.035, 6.02, 5.683], [8.025, 2.006, 5.687], [6.025, 6.02, 7.091], [6.019, 2.007, 7.106], [2.013, 6.02, 7.104], [2.003, 2.005, 7.106], [5.99, 8.018, 8.523], [5.989, 4.023, 8.524], [2.03, 4.014, 8.529], [2.031, 8.024, 8.53], [8.013, 4.022, 9.869], [8.013, 8.023, 9.869], [4.015, 4.02, 10.004], [4.018, 8.022, 10.004], [0.077, 2.008, 11.278], [0.176, 6.022, 11.32], [3.858, 6.02, 11.369], [4.092, 2.006, 11.372], [0.076, 8.026, 12.512], [0.075, 4.019, 12.514], [2.004, 2.01, 12.622], [6.177, 2.012, 12.637], [1.943, 6.022, 12.693], [6.06, 4.049, 13.823], [6.062, 8.002, 13.822], [4.132, 6.024, 13.847], [2.148, 4.006, 13.858], [2.148, 0.013, 13.855], [4.104, 2.011, 13.925], [7.975, 6.022, 13.998], [0.075, 2.01, 14.068], [6.035, 6.026, 15.361], [4.115, 8.008, 15.373], [4.114, 4.041, 15.38], [2.096, 6.022, 15.378], [2.119, 2.01, 15.388], [0.069, 8.011, 15.398], [6.074, 2.013, 15.406], [0.068, 4.035, 15.405], [4.094, 2.013, 16.808], [2.093, -0.002, 16.779], [4.076, 6.024, 16.816], [2.093, 4.021, 16.785], [0.079, 2.012, 16.803], [6.095, 0.002, 16.794], [0.071, 6.024, 16.805], [6.094, 4.026, 16.799], [2.085, 2.007, 18.22], [0.079, 0.004, 18.216], [2.08, 6.021, 18.225], [0.078, 4.019, 18.232], [6.099, 2.016, 18.225], [4.09, 0.005, 18.231], [6.096, 6.029, 18.234], [4.09, 4.017, 18.246], [4.093, 2.004, 19.666], [2.083, -0.011, 19.647], [4.088, 6.035, 19.669], [2.084, 4.014, 19.653], [0.076, 2.003, 19.662], [6.099, 0.025, 19.65], [0.078, 6.036, 19.665], [6.098, 4.025, 19.656]]}, "structure_relaxed_in_r2scan": {"lattice_angstrom": [[8.028, 0.0, 0.0], [0.0, 8.028, 0.0], [2.089, 2.018, 36.414]], "species": ["Co", "Co", "Co", "Co", "Co", "Co", "Co", "Co", "Ga", "Ga", "Ga", "Ga", "Ga", "Ga", "Ga", "Ga", "Co", "Co", "Co", "Co", "As", "As", "As", "As", "Al", "Al", "Al", "Al", "As", "As", "As", "As", "Al", "Al", "Al", "Al", "As", "As", "As", "As", "Al", "Al", "Al", "Al", "As", "As", "As", "As", "Al", "Al", "Al", "Al", "As", "As", "As", "As", "Al", "Al", "Al", "Al", "As", "As", "As", "As", "Al", "Al", "Al", "Al", "As", "As", "As", "As", "Al", "Al", "Al", "Al", "As", "As", "As", "As", "Al", "Al", "Al", "Al", "As", "As", "As", "As", "Co", "Co", "Co", "Co", "Co", "Ga", "Ga", "Ga", "Ga", "Ga", "Ga", "Ga", "Ga", "Co", "Co", "Co", "Co", "Co", "Co", "Co", "Co", "Ga", "Ga", "Ga", "Ga", "Ga", "Ga", "Ga", "Ga", "Co", "Co", "Co", "Co", "Co", "Co", "Co", "Co", "Ga", "Ga", "Ga", "Ga", "Ga", "Ga", "Ga", "Ga"], "cartesian_positions_angstrom": [[4.011, 8.016, -15.336], [8.023, 4.017, -15.335], [2.004, 2.004, -15.329], [6.018, 2.004, -15.345], [8.024, 7.956, -15.349], [4.01, 4.079, -15.343], [6.018, 6.015, -15.296], [2.003, 6.016, -15.308], [4.014, 2.135, -13.981], [8.021, 1.872, -13.982], [5.97, 4.049, -13.81], [1.953, 7.981, -13.814], [2.052, 4.052, -13.812], [8.026, 6.057, -13.841], [6.064, 7.984, -13.812], [4.009, 5.976, -13.839], [8.027, 3.887, -12.674], [4.006, 0.118, -12.676], [6.019, 2.002, -12.492], [2.003, 2.003, -12.492], [4.012, 6.2, -11.378], [8.025, 5.836, -11.38], [4.012, 1.897, -11.308], [8.024, 2.109, -11.306], [6.019, 6.017, -10.033], [2.004, 6.018, -10.034], [2.004, 2.005, -9.873], [6.018, 2.004, -9.872], [1.996, 7.991, -8.531], [6.028, 7.991, -8.53], [2.015, 4.046, -8.531], [6.01, 4.045, -8.529], [4.012, -0.01, -7.116], [8.026, 4.021, -7.116], [4.012, 4.011, -7.097], [8.026, 0.0, -7.097], [4.013, 6.02, -5.678], [4.014, 1.997, -5.685], [8.028, 6.019, -5.678], [8.028, 2.014, -5.684], [6.021, 2.007, -4.257], [6.021, 6.021, -4.257], [2.007, 2.007, -4.257], [2.007, 6.021, -4.257], [6.021, 4.014, -2.838], [6.021, 0.0, -2.838], [2.007, 4.014, -2.838], [2.007, 0.0, -2.838], [0.0, 0.0, -1.419], [0.0, 4.014, -1.419], [4.014, 0.0, -1.419], [4.014, 4.014, -1.419], [0.0, 2.007, 0.0], [0.0, 6.021, 0.0], [4.014, 2.007, 0.0], [4.014, 6.021, 0.0], [2.007, 6.021, 1.419], [2.007, 2.007, 1.419], [6.021, 6.021, 1.419], [6.021, 2.007, 1.419], [2.007, 0.0, 2.838], [2.007, 4.014, 2.838], [6.021, 0.0, 2.838], [6.021, 4.014, 2.838], [4.014, 4.014, 4.257], [4.014, 0.0, 4.257], [8.028, 4.014, 4.257], [8.028, 0.0, 4.257], [4.013, 6.022, 5.673], [4.013, 2.006, 5.68], [8.031, 6.021, 5.683], [8.023, 2.006, 5.685], [6.016, 6.023, 7.095], [6.015, 2.006, 7.11], [2.014, 6.028, 7.105], [2.006, 2.007, 7.104], [5.975, 8.02, 8.526], [5.977, 4.022, 8.522], [2.027, 4.018, 8.519], [2.024, 8.032, 8.533], [8.009, 4.05, 9.864], [8.001, 8.006, 9.878], [4.0, 4.034, 10.008], [4.002, 8.009, 10.021], [0.07, 2.022, 11.251], [0.162, 6.025, 11.324], [3.919, 6.012, 11.392], [4.124, 2.018, 11.373], [0.079, 8.061, 12.53], [0.099, 4.008, 12.525], [2.007, 2.031, 12.545], [6.177, 1.954, 12.593], [1.96, 6.064, 12.682], [6.075, 4.041, 13.82], [6.069, 7.966, 13.846], [4.143, 6.015, 13.866], [2.14, 4.032, 13.875], [2.129, 0.026, 13.903], [4.106, 2.023, 13.939], [7.98, 6.014, 14.0], [0.084, 2.028, 14.071], [6.045, 6.026, 15.385], [4.114, 8.017, 15.372], [4.118, 4.038, 15.356], [2.1, 6.03, 15.378], [2.135, 2.012, 15.392], [0.072, 8.016, 15.384], [6.079, 2.01, 15.402], [0.072, 4.036, 15.412], [4.101, 2.013, 16.821], [2.094, 0.0, 16.794], [4.08, 6.028, 16.826], [2.097, 4.024, 16.792], [0.083, 2.011, 16.819], [6.096, 0.006, 16.802], [0.072, 6.028, 16.82], [6.094, 4.022, 16.802], [2.088, 2.012, 18.224], [0.079, 0.006, 18.232], [2.08, 6.02, 18.23], [0.08, 4.02, 18.243], [6.102, 2.021, 18.232], [4.092, 0.008, 18.241], [6.095, 6.029, 18.24], [4.092, 4.021, 18.253], [4.099, 2.01, 19.677], [2.083, -0.014, 19.65], [4.083, 6.032, 19.679], [2.087, 4.014, 19.656], [0.073, 2.005, 19.676], [6.102, 0.029, 19.653], [0.083, 6.036, 19.676], [6.098, 4.027, 19.658]]}}], "notes_on_the_results": {"why_null": "Values of interface_energy_with_no_reservoir_J_per_m2 that aren't known to be sound are left out.", "notes": ["in cell 2 the two interfaces together are rich in the semiconductor's anions, as the search could choose among a face's endings and add atoms; a real contact with fewer to draw on could have another barrier", "the search could add or remove atoms at the chemical potentials given, as if from a reservoir, and the interface energy includes what that gained", "the learned potential has no spin; in r²SCAN the moments were started parallel, and some may have turned over; no other start was tried, though another order may lie lower, and the real crystal may be antiferromagnetic or nonmagnetic"]}, "run_times": ["structure search with the learned potential PET-MAD, 6 runs (102 to 166 atoms): 432 to 980 s each on 16 vCPUs (AMD EPYC, Intel Xeon).", "r²SCAN single point in our DFT code, with no result: 8,423 s on 60 vCPUs (AMD EPYC).", "r²SCAN relaxation in our DFT code, 2 runs (133 to 166 atoms): 2,104 to 3,223 s each on 16 vCPUs (Intel Xeon).", "r²SCAN single point in our DFT code, 2 runs (133 to 166 atoms): 499 to 986 s each on 60 vCPUs (AMD EPYC).", "r²SCAN relaxation of the bulk contact, strained and unstrained, in our DFT code, 2 runs (2 atoms): 24 to 27 s each on 4 vCPUs (AMD EPYC)."]}